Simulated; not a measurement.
{"formula": "Y2Ni5Zn12", "space_group": "R-3m", "property": "optical response and colour of a metal", "method": {"name": "r²SCAN", "program": "dft", "known_error": "In our tests on 21 metals, its reflectance near 633 nm missed the measured one by 4 percentage points in the median, but by 19 to 28 in copper, TiN and AuAl₂, and in an earlier test by 38 in VN."}, "notes": ["The spectrum is that of independent particles, without local fields or spin–orbit coupling. The free electrons' damping isn't calculated, but taken as 0.1 eV. The transitions between bands are smeared by 0.1 eV, and their lifetimes, which would smooth peaks and dips, are left out.", "A reflectance is a flat surface's at normal incidence, and the colour is that of its mirror reflection in daylight. They and ε are means over polarisations. The film is free-standing and has that mean ε, and the sunlight is AM1.5G. The sphere is far smaller than the wavelength, and a value for a range is a mean over photon energy.", "The lowest plasmon is taken as the first energy at which ε₁ rises through zero with an ε₂ under 2, or under 5 if that zero is sharp. The strongest peak of energy loss can lie far higher. Over 8 eV ε₁ often grazes zero, so the plasmon can be many eV wide, and another zero could have counted. Its energy hasn't been tested against measurement."], "values": {"unscreened_plasma_energy_of_free_electrons_eV": 3.38, "least_unscreened_plasma_energy_over_polarisations_eV": 3.09, "polarisation_of_plasmon_and_onset": "along c", "lowest_plasmon_eV": 13.58, "interband_onset_eV": null, "reflectance_percent": {"450 nm": 52, "550 nm": 56, "633 nm": 62, "650 nm": 63}, "permittivity_at_633_nm": {"ε1": -8.4, "ε2": 15}, "interband_ε2": {"0.5 eV": 123, "0.75 eV": 75, "1 eV": 47, "1.25 eV": 31, "1.5 eV": 22, "2 eV": 14, "3 eV": 11, "5 eV": 7.4}, "plasmonic_quality_−ε1/ε2_at_633_nm": 0.56, "colour_CIELAB": {"L*": 80, "a*": 4, "b*": 6, "C*": 7}, "sunlight_absorbed_by_an_opaque_piece_percent": 34, "daylight_through_a_10_nm_film_percent": 32, "width_of_hyperbolic_range_eV": 0.0, "absorption_of_a_small_sphere_in_water_um2_per_um3": {"400 to 700 nm": 20, "700 to 1350 nm": 4.2}, "mean_interband_ε2_from_800_to_2500_nm": 54}, "structure": {"cell": {"a": 8.695, "c": 12.5}, "sites": [["Y", "6c", 0, 0, 0.3305], ["Ni", "6c", 0, 0, 0.1011], ["Ni", "9d", 0.5, 0, 0.5], ["Zn", "18f", 0.2851, 0, 0], ["Zn", "18h", 0.1618, 0.8382, 0.1819]], "relaxed_in": "r²SCAN", "starting_structure": "a calculated one from the Alexandria database"}, "ground_state": {"method": "r²SCAN", "program": "dft", "energy_above_hull_meV_per_atom": 34, "magnetic_order": "none"}, "notes_on_the_results": {"notes": ["The free electrons' plasma energy is 3.38 eV (3.1 across c and 3.9 along c). The plasmon is given for light polarised along c, where the crystal conducts best. With the transitions between bands, the lowest plasmon lies at 13.58 eV, where that polarisation's ε₁ rises through zero and ε₂, with the free electrons' part, is 0.91.", "For light polarised along c, the ε₂ of the transitions between bands is already over 1 at 0.3 eV, the lowest energy that is looked at, so no onset is given. A clear window, in which it stays under 1 just above the plasmon, is looked for only where the plasmon lies under 5 eV.", "At 633 nm, depending on the polarisation, it reflects 59% across c and 68% along c, a contrast of 9 points.", "The absorption of a small sphere of it in water has no strong, clear peak between 0.5 and 5 eV, but rises to 70 μm² per μm³ by 5 eV. The sphere's plasmon needs ε₁ near −3.5 and a small ε₂.", "From 3.02 eV to 3.12 eV, ε₁ is negative for one polarisation and positive for another. But to count as hyperbolic it has to be larger in size than ε₂ in both, and no such range is 0.05 eV wide. Within that stretch it comes nearest at 3.08 eV, where ε is 0.21 + 12i across c and −4.6 + 11i along c."]}, "run_times": {"this_property": ["r²SCAN single point with independent-particle optics (19 atoms, 256 k-points, 249 bands, k·p interpolation between the k-points): 2.1 min on 4 vCPUs (AMD EPYC)."]}}